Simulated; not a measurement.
{"series": "Ions by the loss of OMe from Nb(OMe)ₙ, in the gas", "what_changes": "the number of OMe ligands, n", "about": "These values are gathered from the members' own records, and the series may have further members that aren't given here. A pair of members is compared in the methods that have both. The methods disagree on it if two put it in opposite orders, each by more than any stated margin, and it's otherwise too close to tell if one is within that margin. Signs are counted likewise. A percentage is null where the mean size is within the margin. Agreement between methods doesn't show that they're right.", "quantities": [{"quantity": "the threshold at 0 K of dissociative attachment, with the electron on what is lost, in eV", "methods_and_checks": ["A threshold is the least energy that an electron has to bring for the parts at rest, with no barrier or resonance calculated, and a negative one means that the step gives out energy. Single points in PySCF, in a triple-zeta basis with diffuse functions (quadruple zeta for CCSD(T)), on ωB97X-D3(BJ) structures, with a shared spin–orbit shift and, unless the value is vertical, zero-point energy. A member may never have been made. Each ion has the lowest form that any start reached. Other isomers weren't searched for, and may lie lower. Thresholds of attachment aren't checked against measurements."], "members": [{"member": "e⁻ + Nb(OMe) → Nb + OCH3⁻", "ωB97M-V": 2.67, "PBE0-D3(BJ)": 2.66, "r²SCAN-D4": 2.69, "B2GP-PLYP-D3(BJ)": 2.82, "CCSD(T)": 2.78}, {"member": "e⁻ + Nb(OMe)2 → Nb(OMe) + OCH3⁻", "ωB97M-V": 3.66, "PBE0-D3(BJ)": 3.61, "r²SCAN-D4": 3.56, "B2GP-PLYP-D3(BJ)": 3.87, "CCSD(T)": 3.85}, {"member": "e⁻ + Nb(OMe)3 → Nb(OMe)2 + OCH3⁻", "ωB97M-V": 2.69, "PBE0-D3(BJ)": 2.39, "r²SCAN-D4": 2.37, "B2GP-PLYP-D3(BJ)": 2.71, "CCSD(T)": 2.74}], "agreement": {"margin": 0.05, "all methods": {"on_each_member's_sign": {"agree": 3, "disagree": 0}, "on_each_pair's_order": {"agree": 2, "disagree": 0, "too_close_to_tell": 1}}, "PBE0-D3(BJ) against ωB97M-V": {"on_each_member's_sign": {"agree": 3, "disagree": 0}, "on_each_pair's_order": {"agree": 2, "disagree": 0, "too_close_to_tell": 1}, "mean_difference": -0.12, "mean_absolute_difference_as_percent_of_the_mean_size": 4.0, "mean_absolute_difference_in_changes_between_members_as_percent_of_their_mean_size": 29.3}, "r²SCAN-D4 against ωB97M-V": {"on_each_member's_sign": {"agree": 3, "disagree": 0}, "on_each_pair's_order": {"agree": 2, "disagree": 0, "too_close_to_tell": 1}, "mean_difference": -0.133, "mean_absolute_difference_as_percent_of_the_mean_size": 4.9, "mean_absolute_difference_in_changes_between_members_as_percent_of_their_mean_size": 34.3}, "B2GP-PLYP-D3(BJ) against ωB97M-V": {"on_each_member's_sign": {"agree": 3, "disagree": 0}, "on_each_pair's_order": {"agree": 2, "disagree": 0, "too_close_to_tell": 1}, "mean_difference": 0.127, "mean_absolute_difference_as_percent_of_the_mean_size": 4.2, "mean_absolute_difference_in_changes_between_members_as_percent_of_their_mean_size": 19.2}, "CCSD(T) against ωB97M-V": {"on_each_member's_sign": {"agree": 3, "disagree": 0}, "on_each_pair's_order": {"agree": 2, "disagree": 0, "too_close_to_tell": 1}, "mean_difference": 0.117, "mean_absolute_difference_as_percent_of_the_mean_size": 3.9, "mean_absolute_difference_in_changes_between_members_as_percent_of_their_mean_size": 14.1}}}, {"quantity": "the threshold at 0 K of dissociative ionisation, in eV", "methods_and_checks": ["A threshold is the least energy that an electron has to bring for the parts at rest, with no barrier or resonance calculated, and a negative one means that the step gives out energy. Single points in PySCF, in a triple-zeta basis with diffuse functions (quadruple zeta for CCSD(T)), on ωB97X-D3(BJ) structures, with a shared spin–orbit shift and, unless the value is vertical, zero-point energy. A member may never have been made. Each ion has the lowest form that any start reached. Other isomers weren't searched for, and may lie lower. The check that follows covers only the members that are marked as within it. On 16 measured thresholds of dissociative ionisation (of halomethanes, three hydrides and three carbonyls), ωB97M-V is off by a mean of 0.25 eV (2.1%), which passes the limit of 3% that was set beforehand, as do its trends."], "members": [{"member": "e⁻ + Nb(OMe) → Nb⁺ + OCH3 + 2 e⁻", "note": "ωB97M-V is 0.36 eV from CCSD(T) for this value, so the main value is unsure. One determinant may give only part of the spin–orbit lowering of the free Nb⁺, so thresholds that produce it may be too high.", "ωB97M-V": 10.72, "PBE0-D3(BJ)": 10.91, "r²SCAN-D4": 11.15, "B2GP-PLYP-D3(BJ)": 10.98, "CCSD(T)": 11.08}, {"member": "e⁻ + Nb(OMe)2 → Nb(OMe)⁺ + OCH3 + 2 e⁻", "ωB97M-V": 11.19, "PBE0-D3(BJ)": 11.16, "r²SCAN-D4": 11.15, "B2GP-PLYP-D3(BJ)": 11.35, "CCSD(T)": 11.43}, {"member": "e⁻ + Nb(OMe)3 → Nb(OMe)2⁺ + OCH3 + 2 e⁻", "ωB97M-V": 10.74, "PBE0-D3(BJ)": 10.52, "r²SCAN-D4": 10.73, "B2GP-PLYP-D3(BJ)": 10.87, "CCSD(T)": 11.08}], "agreement": {"margin": 0.05, "all methods": {"on_each_member's_sign": {"agree": 3, "disagree": 0}, "on_each_pair's_order": {"agree": 1, "disagree": 0, "too_close_to_tell": 2}}, "PBE0-D3(BJ) against ωB97M-V": {"on_each_member's_sign": {"agree": 3, "disagree": 0}, "on_each_pair's_order": {"agree": 2, "disagree": 0, "too_close_to_tell": 1}, "mean_difference": -0.02, "mean_absolute_difference_as_percent_of_the_mean_size": 1.3, "mean_absolute_difference_in_changes_between_members_as_percent_of_their_mean_size": 87.2}, "r²SCAN-D4 against ωB97M-V": {"on_each_member's_sign": {"agree": 3, "disagree": 0}, "on_each_pair's_order": {"agree": 1, "disagree": 0, "too_close_to_tell": 2}, "mean_difference": 0.127, "mean_absolute_difference_as_percent_of_the_mean_size": 1.5, "mean_absolute_difference_in_changes_between_members_as_percent_of_their_mean_size": 100.0}, "B2GP-PLYP-D3(BJ) against ωB97M-V": {"on_each_member's_sign": {"agree": 3, "disagree": 0}, "on_each_pair's_order": {"agree": 2, "disagree": 0, "too_close_to_tell": 1}, "mean_difference": 0.183, "mean_absolute_difference_as_percent_of_the_mean_size": 1.7, "mean_absolute_difference_in_changes_between_members_as_percent_of_their_mean_size": 27.7}, "CCSD(T) against ωB97M-V": {"on_each_member's_sign": {"agree": 3, "disagree": 0}, "on_each_pair's_order": {"agree": 2, "disagree": 0, "too_close_to_tell": 1}, "mean_difference": 0.313, "mean_absolute_difference_as_percent_of_the_mean_size": 2.9, "mean_absolute_difference_in_changes_between_members_as_percent_of_their_mean_size": 25.5}}}, {"quantity": "the threshold at 0 K of dissociative attachment, with the electron on what remains, in eV", "methods_and_checks": ["A threshold is the least energy that an electron has to bring for the parts at rest, with no barrier or resonance calculated, and a negative one means that the step gives out energy. Single points in PySCF, in a triple-zeta basis with diffuse functions (quadruple zeta for CCSD(T)), on ωB97X-D3(BJ) structures, with a shared spin–orbit shift and, unless the value is vertical, zero-point energy. A member may never have been made. Each ion has the lowest form that any start reached. Other isomers weren't searched for, and may lie lower. Thresholds of attachment aren't checked against measurements."], "members": [{"member": "e⁻ + Nb(OMe) → Nb⁻ + OCH3", "note": "One determinant may give only part of the spin–orbit lowering of the free Nb⁻, so thresholds that produce it may be too high.", "ωB97M-V": 3.43, "PBE0-D3(BJ)": 3.54, "r²SCAN-D4": 3.61, "B2GP-PLYP-D3(BJ)": 3.64, "CCSD(T)": 3.47}, {"member": "e⁻ + Nb(OMe)2 → Nb(OMe)⁻ + OCH3", "ωB97M-V": 4.42, "PBE0-D3(BJ)": 4.49, "r²SCAN-D4": 4.48, "B2GP-PLYP-D3(BJ)": 4.76, "CCSD(T)": 4.57}, {"member": "e⁻ + Nb(OMe)3 → Nb(OMe)2⁻ + OCH3", "note": "In the reference determinant of B2GP-PLYP-D3(BJ), Nb(OMe)2⁻ is a mixture of spins (⟨S²⟩ is 2.31, against 2.00 for a pure triplet), which makes B2GP-PLYP-D3(BJ) less sure.", "ωB97M-V": 3.59, "PBE0-D3(BJ)": 3.45, "r²SCAN-D4": 3.51, "B2GP-PLYP-D3(BJ)": 3.81, "CCSD(T)": 3.74}], "agreement": {"margin": 0.05, "all methods": {"on_each_member's_sign": {"agree": 3, "disagree": 0}, "on_each_pair's_order": {"agree": 2, "disagree": 1}}, "PBE0-D3(BJ) against ωB97M-V": {"on_each_member's_sign": {"agree": 3, "disagree": 0}, "on_each_pair's_order": {"agree": 2, "disagree": 1}, "mean_difference": 0.0133, "mean_absolute_difference_as_percent_of_the_mean_size": 2.8, "mean_absolute_difference_in_changes_between_members_as_percent_of_their_mean_size": 25.3}, "r²SCAN-D4 against ωB97M-V": {"on_each_member's_sign": {"agree": 3, "disagree": 0}, "on_each_pair's_order": {"agree": 2, "disagree": 1}, "mean_difference": 0.0533, "mean_absolute_difference_as_percent_of_the_mean_size": 2.8, "mean_absolute_difference_in_changes_between_members_as_percent_of_their_mean_size": 26.3}, "B2GP-PLYP-D3(BJ) against ωB97M-V": {"on_each_member's_sign": {"agree": 3, "disagree": 0}, "on_each_pair's_order": {"agree": 3, "disagree": 0}, "mean_difference": 0.257, "mean_absolute_difference_as_percent_of_the_mean_size": 6.7, "mean_absolute_difference_in_changes_between_members_as_percent_of_their_mean_size": 13.1}, "CCSD(T) against ωB97M-V": {"on_each_member's_sign": {"agree": 3, "disagree": 0}, "on_each_pair's_order": {"agree": 3, "disagree": 0}, "mean_difference": 0.113, "mean_absolute_difference_as_percent_of_the_mean_size": 3.0, "mean_absolute_difference_in_changes_between_members_as_percent_of_their_mean_size": 11.1}}}]}